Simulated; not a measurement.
{"formula": "P2N6H10S", "space_group": "P2_1/c", "property": "point defect", "of": {"defect": "Br on S's site"}, "method": {"name": "r²SCAN+rVV10 supercell at one k-point, searched from several starting structures in PBEsol, corrected for its size, and set against HSE06's band edges", "program": "VASP 6.6.1, with our DFT code for the band edges and the permittivity, and pydefect 0.10.1 for the correction", "known_error": "Twenty donors' levels were 0.15 eV from measured ones on average, but the seven deeper than 0.1 eV were 0.4 off and the worst 1.4, and localised holes were up to 0.8 eV too deep; formation energies were 0.5 eV off for Schottky and Frenkel pairs, nearly all in halides, and a like calculation of neutral oxygen vacancies was 0.8 eV off."}, "notes": ["Charges from +1 to −1 were calculated, in a supercell of 152 atoms whose images lie 11.7 Å apart. There, at one mean-value k-point, away from Γ, VASP relaxed ten defect structures with PBEsol, and then, with r²SCAN+rVV10, the best at each charge that the defect held. A relaxation stops, often at its first step in the second functional, once it is predicted to gain under 4 meV more in the first or 8 meV in the second, and that gain is counted. One that runs out of steps may have up to 50 meV left. The size correction (after Kumagai and Oba) uses a static permittivity of 4.4 to 6.3 by axis.", "The remaining notes are on the crystal's structure and ground state.", "In a crystal of molecules, the gap in r²SCAN+rVV10 was typically 35 to 45% narrower than by G₀W₀ in our tests."], "caution": "Some of these results are doubtful; see the notes after them.", "values": {"host_band_gap_eV": 5.65, "stable_charges": [1, 0, -1], "transition_levels": [{"charges": "+1/0", "above_valence_band_eV": null, "below_conduction_band_eV": null}, {"charges": "0/-1", "above_valence_band_eV": 3.04, "below_conduction_band_eV": 2.61, "kind": "hole localised at the defect"}], "formation_energy_with_fermi_level_at_valence_band_top_eV": {"+1": -0.42, "0": 1.86, "-1": 4.9}, "formation_energy_with_fermi_level_in_mid_gap_eV": 1.86, "growth_for_these_energies": {"chemical_potentials_from_elements_at_0_K_eV": {"Br": -1.97, "S": -0.88}, "in_equilibrium_with": ["elemental P", "solid P₃N₉H₁₂ from the Materials Project", "solid PN₃H₆S from the Materials Project", "solid NH₄Br from the Materials Project", "solid (NH₄)₂S from OQMD"]}, "unpaired_electrons": {"+1": 0, "0": 1, "-1": 0}, "capture_of_a_carrier": {"charge_before": 0, "captures": "electron", "zero_phonon_line_eV": 2.61, "relaxation_energy_eV": 1.49, "mean_phonon_energy_meV": 81, "huang_rhys_factor": null, "classical_barrier_to_nonradiative_capture_eV": 0.21, "emission_peak_if_radiative_eV": 1.11, "emission_width_at_300_K_eV": 0.86}}, "structure": {"cell": {"a": 9.954, "b": 7.555, "c": 9.862, "beta": 107.38}, "sites": [["P", "4e", 0.1345, 0.0851, 0.2152], ["P", "4e", 0.3074, 0.6985, 0.6583], ["N", "4e", 0.0125, 0.5631, 0.2424], ["N", "4e", 0.0803, 0.2203, 0.0761], ["N", "4e", 0.1689, 0.6159, 0.6813], ["N", "4e", 0.2995, 0.5895, 0.1267], ["N", "4e", 0.339, 0.6026, 0.523], ["N", "4e", 0.4389, 0.6881, 0.8076], ["H", "4e", -0.0053, 0.1758, -0.0031], ["H", "4e", 0.0186, 0.0389, 0.6769], ["H", "4e", 0.0581, 0.6766, 0.2208], ["H", "4e", 0.1569, 0.242, 0.5329], ["H", "4e", 0.2691, 0.542, 0.0261], ["H", "4e", 0.263, 0.5242, 0.4601], ["H", "4e", 0.2971, 0.4998, 0.2027], ["H", "4e", 0.3993, 0.6631, 0.4693], ["H", "4e", 0.4516, 0.5649, 0.8517], ["H", "4e", 0.4687, 0.2347, 0.7032], ["S", "4e", 0.2975, 0.2078, 0.3538]], "relaxed_in": "r²SCAN+rVV10", "starting_structure": "a calculated one from the Materials Project"}, "ground_state": {"method": "r²SCAN+rVV10", "program": "our DFT code", "energy_above_hull_meV_per_atom": 0, "magnetic_order": "none"}, "notes_on_the_results": {"notes": ["Aligned by the mean electrostatic potential, HSE06's valence-band top lies 0.50 eV below r²SCAN+rVV10's, and its conduction-band bottom 0.39 eV above r²SCAN+rVV10's, whose gap is 4.76 eV with the supercell's settings. Unless it is said below, a deep level stays put while those edges move, so its depth changes by that edge's shift.", "The level (+1/0) isn't settled, since if the localised hole comes out too deep, it comes out too near the valence band. The crossing (+1/−1) doesn't depend on that, and lies 2.66 eV above the valence-band top. At the level (0/−1) the hole is localised on and around one P (one with 3 N neighbours). Its energy is taken from the orbital that it empties, in the distorted cell with that orbital filled, since r²SCAN would spread it out, and moves with the valence-band top from r²SCAN to HSE06.", "At a charge of +1, it has 1 P at 2.27 Å and 3 H at 2.65 to 2.68 Å, where S had 1 P at 2.01 Å and 3 H at 2.57 to 2.66 Å. At a charge of −1, it has 10 H at 2.26 to 3.11 Å and 1 P at 3.14 Å, where S had 1 P at 2.01 Å and 4 H at 2.57 to 2.61 Å, and lies 0.9 Å off the site, and 2 H atoms have moved 0.8 to 0.9 Å off their sites. At a charge of 0 the defect has the localised hole. 41% of its orbital is on one P, with 23% on one Br and 22% in all on two N nearby. The P's 3 bonds to N, of 1.67 to 1.73 Å, shorten by 0.06 Å. The P moves 0.29 Å relative to those neighbours.", "By these energies the crystal can't form from H₂ and N₂ at 1000 K and 1 bar (−0.71 eV for H and −1.03 eV for N), so the growth that needs the least of those gases is taken, whether or not it is the best.", "At a charge of 0 the defect can capture an electron from the conduction-band bottom, which frees 2.61 eV. The atoms then move, by 4.9 amu^½ Å in mass-weighted distance, and give 1.49 eV to phonons, so the emission peaks at 1.11 eV. Of that relaxation, 0.26 eV is the correction for the cell's size, mostly for the ions' polarisation beyond it. The motion and its forces are only those within the cell. By the forces that set off that motion, the phonons' mean energy is 81 meV, and so the Huang–Rhys factor is 18. That makes the band 0.82 eV wide at half its height in the cold, and 0.86 eV at 300 K. The two states' parabolas cross 0.21 eV up, which is the classical barrier to capture without light. Any error in HSE06's gap passes into these energies. Stiff modes rule the phonons' mean energy, and far softer ones the atoms' motion, so that Huang–Rhys factor can't be trusted. The electron is taken from its band's edge, though by this method it first traps itself in this crystal, by 1.17 eV, which would lower the zero-phonon line by as much. In our tests in GaN, this method's emission peaks were 0.15 to 0.9 eV too low.", "By this method a hole also traps itself in the perfect crystal, by 0.57 eV, so no more than the rest of its depth binds it to the defect.", "These numbers aren't settled, and are only for information. Counted from the valence-band top, the runs put the level (+1/0) at 2.28 eV.", "With the Fermi level less than 0.42 eV above the valence-band top, or less than 0.75 eV below the conduction-band bottom, its energy is below zero, so it would form until it had pushed the Fermi level back.", "Only the nearest neighbours are listed, so longer bonds may be left out. HSE06 often makes so wide a gap too narrow, by a few tenths of an eV or, in the widest, by over 2 eV, so levels may lie further from one edge or both than is given, and one just inside the true gap may be missed. The edges' error also passes into the formation energies of charged states, and of those with a shallow or localised carrier."]}, "run_times": {"this_property": ["Our DFT code, r²SCAN single point, 2 runs (76 atoms): 9 s (18 k-points) and 29 s (60 k-points) on 16 vCPUs (Intel Xeon).", "Our DFT code, r²SCAN single point with band energies, 3 runs (76 atoms): from 8 s (18 k-points, bands at 5 k-points) to 42 s (18 k-points, bands at 68 k-points) on 16 vCPUs, summing to 73 s.", "Our DFT code, HSE06 single point (76 atoms, 8 k-points): 89 s on 32 vCPUs (Intel Xeon).", "Our DFT code, r²SCAN DFPT Γ-point phonons, permittivity and Born charges with their ground state (76 atoms, 18 k-points, further k-points of its own for the field's response): 4.8 min on 16 vCPUs (Intel Xeon).", "pydefect, finite-size charge corrections, 16 runs: 2 to 3 s each on 4 vCPUs, summing to 33 s.", "Its runs, timed or not, include those on the perfect crystal, and any on an element, but not those behind its hull of competing phases."]}}